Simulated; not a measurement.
{"formula": "Ba2SrCa", "space_group": "Pmmm", "property": "magnetic ground state among collinear orders", "method": {"name": "r²SCAN", "program": "dft", "known_error": "On metals with no moment on V to Ni or in an f shell in our tests, it told rightly whether a magnet has a net moment or is an antiferromagnet in 4 of 7, gave moments to 7 of 18 that have no magnetic order, and made weak magnets' moments several times too large. Its competing phases and elements may have used any of our builds. Put on one zero, their energies agreed within 0.13 meV per atom in nine of ten, but about one magnetic run in fifty ended in another state."}, "notes": ["The moments are spins alone, and a site's is that within a sphere whose radius is about 0.4 of its atom's shortest bond.", "A label such as Ba1 counts that element's sites, in the structure's order."], "caution": "Some of these results are doubtful; see the notes after them.", "values": {"magnetic_order": "ferromagnetic", "kind_of_order_is_decided_in_this_method": true, "net_moment_μB_per_formula_unit": 0.2, "magnetisation_T": 0.01, "site_moments_μB": {"Ba1": 0.04, "Ba2": 0.05}, "spin_polarisation_at_fermi_level_percent": -4, "list_of_orders": [{"order": "parallel spins", "energy_meV_per_magnetic_atom": -16.8}, {"order": "no moments", "energy_meV_per_magnetic_atom": 0}]}, "structure": {"cell": {"a": 5.056, "b": 6.896, "c": 6.628}, "sites": [["Ba", "1a", 0, 0, 0], ["Ba", "1d", 0.5, 0, 0.5], ["Sr", "1f", 0.5, 0.5, 0], ["Ca", "1g", 0, 0.5, 0.5]], "relaxed_in": "r²SCAN", "starting_structure": "a calculated one from the Alexandria database"}, "ground_state": {"method": "r²SCAN", "program": "dft", "energy_above_hull_meV_per_atom": 30}, "notes_on_the_results": {"notes": ["By their coarse meshes of k-points, the list's energies can be several meV off.", "The polarisation is averaged over about 0.1 eV, and is negative since it favours the minority spin.", "DFT often gives a metal weak moments that the real one lacks, so this one's may not be real.", "This is the lowest state found from seven collinear starts. The list's distances and energies, per Ba, are from rougher runs with fewer k-points, on the structure relaxed from parallel spins. With the two compared states relaxed and with the full k-points, the best other state lies 26 meV per Ba higher."]}}